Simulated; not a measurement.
{"formula": "Fe3O4", "space_group": "Imma", "property": "surface energy and work function", "of": {"face": "(1 0 1)", "terminations": ["Fe, with Fe at 0.60 Å and 4 O at 1.23 Å beneath it as cut", "Fe, with 4 O at 0.63 Å beneath it as cut"]}, "method": {"name": "r²SCAN on a slab", "program": "dft", "known_error": "In our r²SCAN tests on four faces of Fe and Ni, work functions were 0.25 to 1.0 eV too low, and Fe's mean surface energy matched measurement; other magnets' are untested."}, "notes": ["The slab was started in the crystal's magnetic order, and no other was tried at the face.", "The surface stress is rough: in our test on one face of a metal, it went from 0.8 to 1.9 N/m with the mesh and the thickness.", "The moments are sizes, for each element's outermost atoms, however deep those lie. Each is within a sphere whose radius is about 0.4 of its atom's shortest bond, so a change in that bond at the face changes the value by that alone.", "The cut breaks 16.4 Fe–O (1.88 to 2.05 Å) bonds per nm², for the two new faces together.", "The slab's two sides differ, so its energy and stress are their means, and any pair of numbers is in the order of the terminations.", "The slab's atoms weren't shaken in DFT, so any distortion that orders the orbitals at the face may have been missed. In our tests with a U on six faces whose ions have a choice of orbitals, shaking lowered two surface energies, by 12 and 23%.", "The slab is bare and stoichiometric. A learned potential (PET-OMat) chose its cut and starting positions, from which r²SCAN relaxed it, with its middle held. A reconstruction may have been missed, and no other thickness was tried.", "The remaining notes are on the crystal's structure and ground state.", "Without a U, r²SCAN can turn an insulating oxide or halide with moments into a metal.", "r²SCAN can give a metal moments that are too large, or that the real one lacks, and can choose the wrong order."], "caution": "Some of these results are doubtful; see the notes after them.", "structure": {"cell": {"a": 5.858, "b": 5.96, "c": 8.372}, "sites": [["Fe", "4a", 0, 0, 0], ["Fe", "4c", 0.25, 0.25, 0.25], ["Fe", "4e", 0, 0.25, 0.6255], ["O", "8h", 0, 0.0092, 0.2479], ["O", "8i", 0.238, 0.25, 1.0051]], "relaxed_in": "r²SCAN", "starting_structure": "a calculated one from the Materials Project", "slab": {"atoms": 42, "thickness_A": 14.4, "surface_cell": {"a": 5.96, "b": 5.91, "gamma": 120.3}}}, "values": {"mean_surface_energy_J_per_m2": 1.36, "work_function_eV": [3.57, 5.09], "mean_tensile_surface_stress_averaged_over_directions_N_per_m": -2.3, "outer_atoms_move_out_from_slab_middle_A": [{"Fe": -0.27}, {"Fe": -0.39}], "moment_within_spheres_of_topmost_atoms_μB": [{"Fe": 3.08}, {"Fe": 3.09}], "their_moment_within_spheres_in_the_crystal_μB": [{"Fe": 3.61}, {"Fe": 3.54}]}, "measured": ["Measured on Fe3O4 (magnetite): work function 4.05 eV (single crystal, 4.2 K, photothreshold, cleaved natural crystal, below Verwey transition, photoemission threshold).", "Measured on Fe3O4 (magnetite, Fd-3m): work function 5.2 eV (approximate value)."], "ground_state": {"method": "r²SCAN", "program": "dft", "energy_above_hull_meV_per_atom": 0, "magnetic_order": "ferrimagnetic"}, "notes_on_the_results": {"notes": ["In r²SCAN+U (U = 2.5 eV on Fe) the crystal has a gap of 0.46 eV. Here it's relaxed and cut without the U, since our slabs can't be started from the orbitals that it fills with one. The slab's d or f electrons may still have settled in other orbitals than the crystal's, which isn't checked directly.", "Another cut of this face gives 1.33 J/m²."]}, "run_times": {"this_property": ["The learned potential PET-OMat, first guess at the structure, which DFT may not use (14 atoms): 9 s on 4 vCPUs (AMD EPYC).", "The learned potential PET-OMat, screening and relaxations of candidate slabs, 3 runs (at most 96 atoms): from 2.5 min (1 face) to 4.3 min (12 faces) on 16 vCPUs, summing to 9.9 min.", "r²SCAN relaxation in a fixed cell, 6 runs (spin-polarised, cell with vacuum): from 25 min (42 atoms, 49 k-points, 6 steps) to 3.1 h (84 atoms, 28 k-points, 8 steps) on 16 vCPUs, summing to 9.8 h.", "r²SCAN single point, 8 runs (spin-polarised): from 3.0 min (14 atoms, 1,600 k-points) to 2.4 h (84 atoms, 49 k-points, cell with vacuum) on 16 vCPUs, summing to 3.8 h.", "r²SCAN single point, 4 runs (spin-polarised): from 4.3 min (28 atoms, 840 k-points) to 68 min (84 atoms, 60 k-points, cell with vacuum) on 32 vCPUs, summing to 96 min.", "Together these used 272 vCPU-hours.", "These runs were for 6 cuts of its faces together."]}}